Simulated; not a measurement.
{"formula": "In2ZrBr6", "space_group": "P4/mnc", "property": "effective masses", "method": {"name": "r²SCAN+rVV10 without spin–orbit coupling or phonons, as the bare bands' conductivity masses, averaged over each edge's carriers at 300 K", "program": "The DFT code and BoltzTraP2 26.3.1", "known_error": "In our tests against HSE06 with spin–orbit coupling, r²SCAN's mean masses were 8% off for the electrons of 12 semiconductors and 13% off for the holes of nine, which were mostly too light."}, "notes": ["A carrier's mass is the harmonic mean over directions.", "The distance to the next band is the least at one k-point, among the states within 0.1 eV of the edge.", "Spin–orbit coupling on its heavy atoms can change the masses markedly.", "Spin–orbit coupling splits a degenerate valence top, and can make the holes' density-of-states mass lighter.", "The remaining notes are on the crystal's structure and ground state.", "A real form can lie above another if it is made at high pressure or temperature. DFT can also misrank two forms, as r²SCAN puts rutile above anatase, and hcp Co above bcc.", "The gap of a halide in r²SCAN+rVV10 is typically 25 to 35% too narrow, by our tests."], "structure": {"cell": {"a": 7.206, "c": 10.891}, "sites": [["In", "4d", 0, 0.5, 0.25], ["Zr", "2a", 0, 0, 0], ["Br", "4e", 0, 0, 0.2424], ["Br", "8h", 0.1943, 0.3071, 0]], "relaxed_in": "r²SCAN+rVV10", "starting_structure": "a calculated one from the Materials Project"}, "values": {"electron_mass_mₑ": 1.6, "electron_masses_by_direction_mₑ": {"in the ab plane": 2.0, "along c": 1.1}, "electron_density_of_states_mass_mₑ": 2.5, "effective_density_of_conduction_states_at_300_K_per_cm3": 1e+20, "conduction_bottom_at": "Γ", "distance_to_the_next_conduction_band_eV": 0.0, "hole_mass_mₑ": 1.1, "hole_masses_by_direction_mₑ": {"in the ab plane": 1.2, "along c": 1.0}, "hole_density_of_states_mass_mₑ": 1.9, "effective_density_of_valence_states_at_300_K_per_cm3": 6.8e+19, "valence_top_at": "M", "distance_to_the_next_valence_band_eV": 0.0}, "ground_state": {"method": "r²SCAN+rVV10", "program": "dft", "energy_above_hull_meV_per_atom": 6, "magnetic_order": "none"}, "notes_on_the_results": {"notes": ["Two bands meet at the conduction bottom.", "Two bands meet at the valence top.", "The remaining notes are on the crystal's structure and ground state.", "The crystal lies 6 meV per atom above another structure of this formula, one from OQMD in space group P2_1/c."]}, "run_times": {"this_property": ["r²SCAN+rVV10 single point with band energies, 6 runs (18 atoms, 36 k-points): from 9 s (bands at 18 k-points) to 36 s (bands at 320 k-points) on 16 vCPUs (AMD EPYC), summing to 2.2 min.", "BoltzTraP2, band interpolation and Boltzmann transport (18 atoms, 10 bands, 361 irreducible k-points): 6 s on 4 vCPUs (Intel Xeon).", "Together these used 36 vCPU-minutes."]}}